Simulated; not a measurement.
{"formula": "CuAl5S8", "space_group": "F-43m", "property": "electronic permittivity and Born charges", "method": {"name": "HSE06 perturbation theory, with the ions held, on the structure from r²SCAN", "program": "dft", "known_error": "In our tests of HSE06 on 19 crystals without moments, the electronic permittivity was typically 2% from the measured one, and at worst 35% too low."}, "notes": ["The indices and the reflectance, at normal incidence, hold well below the gap and above the vibrations, and the polarisability is by Clausius and Mossotti's relation.", "Tensors have x along a and y in the plane of a and b, and a Born tensor is that of the atom at its site's listed position, with a row for each direction of the field. An element's sites are numbered in the structure's order.", "The structure's stability wasn't tested in HSE06.", "The remaining notes are on the crystal's structure and ground state.", "r²SCAN puts Cu's and Ag's filled d levels too high, so such a compound's gap is typically 0.6 to 1.1 eV too narrow, and can close."], "values": {"electronic_permittivity": 5.87, "refractive_index": 2.42, "principal_refractive_indices": [2.423, 2.423, 2.423], "birefringence": 0.0, "reflectance_below_the_gap": 0.173, "electronic_polarisability_Å3_per_formula_unit": 36.5, "electronic_permittivity_tensor": [[5.87, 0, 0], [0, 5.87, 0], [0, 0, 5.87]], "born_charges_e": [{"site": "Cu", "mean": 0.52}, {"site": "Al1", "mean": 3.11}, {"site": "Al2", "mean": 3.1, "tensor": [[3.1, 0.28, 0.28], [0.28, 3.1, 0.28], [0.28, 0.28, 3.1]]}, {"site": "S1", "mean": -2.16, "tensor": [[-2.16, -0.34, -0.34], [-0.34, -2.16, -0.34], [-0.34, -0.34, -2.16]]}, {"site": "S2", "mean": -1.85, "tensor": [[-1.85, 0.02, 0.02], [0.02, -1.85, 0.02], [0.02, 0.02, -1.85]]}]}, "structure": {"cell": {"a": 9.956}, "sites": [["Cu", "4a", 0, 0, 0], ["Al", "4c", 0.25, 0.25, 0.25], ["Al", "16e", 0.6317, 0.6317, 0.6317], ["S", "16e", 0.3832, 0.3832, 0.3832], ["S", "16e", 0.8683, 0.8683, 0.8683]], "relaxed_in": "r²SCAN", "starting_structure": "a calculated one from the Materials Project"}, "ground_state": {"method": "r²SCAN", "program": "dft", "energy_above_hull_meV_per_atom": 0, "magnetic_order": "none"}, "run_times": {"this_property": ["HSE06 single point (14 atoms, 16 k-points): 9 s on 16 vCPUs (AMD EPYC).", "HSE06 DFPT permittivity and Born charges with their ground state (14 atoms, 16 k-points, 32-point k-mesh for the field's response in a reduced basis, 256-point k-mesh for the sum of the electric susceptibility, 2×2×2 k-mesh for the exact exchange in that response): 13 min on 16 vCPUs (AMD EPYC).", "Together these used 3.6 vCPU-hours."]}}